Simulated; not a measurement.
{"material": "amorphous SiO₂/largely crystalline HfO₂ with an oxide layer of 75% Al and 25% Ge", "family": "dipole layers between amorphous silica and largely crystalline hafnia", "design": {"dopant": "Ge", "codopant": "Al", "share": 75}, "added_cations_1e14_per_cm2": {"Al": 5.44, "Ge": 1.81}, "method": "Learned potentials made this structure. NEP89 quenched the two films, and PET-MAD relaxed them, and then, with every mass set to 25 u, melted the middle of the stack at 5000 K, held it at 3200 K for 4.5 ps, cooled it to 1400 K in 9 ps and then to 100 K, and relaxed it. r²SCAN at 500 eV (PAW, Γ point, dipole correction) then relaxed it for up to 12 steps, towards 0.12 eV/Å. Atoms tagged 0 stayed where the potentials put them, and those tagged 2 moved as one body. The undoped stacks' and crystalline oxides' values were calculated beforehand in the DFT code, with the same PAW files. A threshold shift is the vacuum step of a blank, which is the same stack with a layer of HfO₂, less this stack's.", "check_against_measurements": "This method missed its check: for six elements, differences between mean shifts were 0.32 V off, where 0.25 was allowed and predicting no change gives 0.44. That supports a large change's direction, and not its size. The other quantities are unchecked. Measured with Al alone, in other stacks: +40 mV for each 10¹⁴/cm² (Suarez-Segovia et al., IEEE Electron Device Letters), and +0.12 V for 0.56 nm of its oxide (Zheng et al., IEEE Transactions on Electron Devices, 2022). No measured shift was compared for Ge.", "limits": "There is no silicon channel, gate metal or fixed charge, and the layer was put at the interface by hand. The potentials have no explicit long-range electrostatics. PET-MAD's energies favour large dipoles more than r²SCAN's do, so it probably exaggerates differences between layers. The slab's free faces can set its gap. The melt's height is fixed by an assumed volume for each oxide, which the added thickness mostly repeats.", "note": "This is one small glass. Its step scatters from glass to glass by 0.6 to 1.2 V, depending on the layer, so only the mean of many is a prediction. A state's shares are as the DFT code divides it among the atoms, and another division would give other shares.", "zero_of_the_shifts": "The blank only adds HfO₂ to HfO₂, which should shift nothing, yet its vacuum step lies 0.26 ± 0.05 V from that of the stack with no layer, for an unknown cause. So the zero of these shifts is unsure by about that much, and those from the blank were mostly more negative than the measured ones.", "threshold_shift_of_all_cells_V": {"mean": 0.224, "standard_error": 0.083, "cells": 125, "mean_from_the_stack_with_no_layer": 0.476}, "r2SCAN": {"vacuum_step_hafnia_less_silica_eV": -0.798, "slab_gap_eV": 4.459, "highest_filled_state_shares": {"Si": 0.0, "O": 0.95, "Hf": 0.05, "Al": 0.0, "Ge": 0.0}, "lowest_empty_state_shares": {"Si": 0.05, "O": 0.55, "Hf": 0.29, "Al": 0.03, "Ge": 0.08}, "threshold_shift_V": -0.45, "largest_force_left_eV_per_angstrom": 0.068, "dopants": {"Al": {"effective_coordination_number": 4.37, "oxygen_bond_angstrom": 1.817, "share_of_its_oxygens_on_Si": 0.23, "share_of_its_oxygens_on_Hf": 0.73}, "Ge": {"effective_coordination_number": 3.93, "oxygen_bond_angstrom": 1.756, "share_of_its_oxygens_on_Si": 0.0, "share_of_its_oxygens_on_Hf": 0.88}}, "Si_O_Si_bridges": 43, "oxygens_on_one_Si": 10, "O_O_bonds": 0}, "structure_from_the_learned_potentials": {"cell_angstrom": [10.5, 10.5, 28.0], "elements": "Si O O O O O O Si O Si O O Si O Si Si O O O O O O O Si O Si Si Si O Si O O Si O Si O O O Si Si O O O O O O Si Si O O O O O O Si Si O O O O O Si Si O O O O Si O Si O Si Hf O O Hf O O Hf Hf Hf O O Hf O O Hf O O O O O O Hf Hf O O Hf O O O O O O O O Hf O O Hf O O Hf Hf O O Hf O O O O O O Hf O Hf O O O Hf O O O Hf Hf Hf Hf O O O O O Hf Hf O O O Al Al Ge O O O Al O O O O O O Al Al O Ge Al", "tags": "111010101010111010011001010101100011111010010110000111001101001101000001211112221112221121212212111211121112221221221211222121111212212121212222111111111111111111111", "positions_angstrom": [[8.657, 4.639, 11.357], [2.582, 9.594, 11.572], [2.391, 4.465, 12.137], [4.388, 4.452, 5.975], [6.308, 2.198, 14.039], [7.135, 4.186, 5.908], [2.799, 1.378, 9.702], [8.097, 5.47, 6.284], [9.286, 3.121, 11.392], [2.338, 1.19, 5.72], [6.264, 1.25, 9.717], [5.652, 2.505, 7.353], [5.561, 7.69, 9.696], [7.344, 6.871, 9.444], [2.327, 3.13, 13.025], [0.326, 8.301, 8.345], [10.445, 0.853, 10.817], [5.387, 7.601, 7.953], [7.51, 8.94, 6.886], [7.874, 0.562, 11.56], [3.857, 2.518, 13.266], [2.685, 3.723, 7.688], [7.8, 0.941, 7.477], [1.33, 1.65, 10.497], [9.202, 10.196, 5.331], [6.469, 0.055, 10.803], [0.176, 9.542, 5.662], [5.16, 3.329, 14.046], [9.549, 5.746, 5.583], [2.528, 8.287, 10.588], [9.498, 5.77, 10.476], [5.148, 8.707, 5.691], [6.307, 1.23, 8.124], [0.181, 9.492, 7.276], [2.381, 6.047, 12.653], [8.335, 5.341, 12.754], [9.535, 8.224, 9.309], [5.586, 6.535, 11.008], [7.315, 5.264, 8.977], [5.132, 10.328, 5.947], [5.481, 4.576, 13.036], [1.743, 5.409, 5.747], [5.978, 4.854, 8.189], [1.412, 2.966, 14.303], [0.517, 6.892, 7.554], [3.986, 8.077, 9.972], [5.382, 6.174, 12.594], [0.481, 6.482, 5.98], [0.49, 7.967, 5.195], [2.345, 2.781, 5.262], [3.814, 0.568, 5.402], [6.372, 9.108, 10.118], [1.565, 8.598, 9.326], [1.924, 1.854, 12.025], [2.765, 4.144, 6.117], [6.256, 7.944, 6.622], [7.423, 4.348, 10.289], [8.456, 7.849, 11.753], [8.501, 5.274, 7.859], [5.444, 0.168, 12.055], [6.557, 0.323, 5.284], [7.849, 10.387, 6.215], [9.236, 1.528, 11.696], [1.894, 7.021, 11.436], [1.267, 0.123, 5.09], [0.966, 2.779, 9.376], [5.297, 0.058, 7.573], [2.272, 2.344, 8.433], [1.971, 1.234, 7.303], [5.749, 4.013, 6.799], [7.004, 6.656, 6.004], [8.78, 7.248, 10.332], [10.091, 2.378, 22.475], [10.356, 1.93, 17.068], [1.938, 9.878, 17.145], [1.043, 5.806, 18.61], [7.191, 0.661, 19.267], [3.693, 4.126, 22.901], [2.25, 7.625, 21.38], [4.841, 5.874, 22.468], [10.271, 2.043, 15.058], [6.094, 9.722, 14.71], [7.233, 9.436, 17.451], [10.089, 5.877, 22.483], [6.091, 5.876, 20.883], [6.133, 0.624, 22.849], [0.995, 2.383, 18.706], [0.364, 5.971, 16.545], [8.941, 7.628, 22.91], [4.499, 9.71, 17.127], [8.944, 0.634, 22.909], [2.075, 0.6, 19.266], [8.942, 4.125, 22.905], [4.84, 9.372, 22.473], [0.699, 9.229, 18.697], [0.84, 9.37, 20.898], [6.132, 7.057, 16.889], [7.371, 0.473, 13.978], [8.664, 9.167, 13.965], [0.884, 4.128, 22.848], [9.98, 7.49, 18.59], [7.212, 4.28, 19.322], [9.616, 9.266, 16.832], [3.368, 9.374, 21.086], [8.747, 6.904, 15.042], [0.652, 0.103, 14.876], [5.7, 6.164, 18.755], [8.62, 2.378, 21.086], [0.884, 0.627, 22.848], [7.506, 7.627, 21.376], [4.884, 4.144, 18.216], [3.693, 7.625, 22.9], [10.092, 9.376, 22.485], [8.301, 7.646, 17.449], [8.619, 9.379, 21.099], [3.365, 5.875, 21.084], [5.106, 8.392, 15.743], [0.847, 2.376, 20.892], [2.725, 2.297, 17.373], [4.721, 0.946, 18.764], [0.839, 5.88, 20.896], [3.372, 2.374, 21.091], [6.134, 4.132, 22.848], [6.017, 2.511, 18.854], [3.693, 0.623, 22.904], [5.714, 9.538, 18.799], [2.053, 4.114, 19.262], [2.629, 5.431, 16.993], [8.322, 5.486, 17.162], [7.507, 0.628, 21.381], [4.723, 7.752, 19.122], [8.618, 5.878, 21.095], [6.133, 7.622, 22.844], [8.575, 0.62, 17.629], [7.504, 4.128, 21.376], [3.567, 0.371, 12.659], [4.84, 2.375, 22.48], [0.861, 8.148, 15.097], [6.094, 2.382, 20.898], [7.323, 7.431, 19.202], [0.883, 7.627, 22.858], [6.094, 9.371, 20.891], [2.255, 4.125, 21.375], [2.256, 0.624, 21.377], [3.321, 10.187, 14.405], [4.516, 3.728, 15.467], [10.143, 4.08, 18.672], [8.493, 4.024, 18.136], [3.574, 3.903, 16.971], [9.992, 9.258, 15.057], [9.331, 1.426, 13.293], [3.199, 7.812, 15.607], [7.656, 2.528, 17.616], [3.214, 0.541, 17.814], [1.919, 7.572, 19.205], [1.593, 5.912, 14.029], [9.992, 0.357, 18.993], [8.471, 0.902, 15.576], [9.357, 3.836, 15.153], [3.866, 6.585, 12.998], [2.123, 9.392, 15.427], [8.086, 7.094, 13.318], [6.315, 7.082, 13.577], [9.407, 5.43, 15.703], [1.884, 6.536, 15.631]]}, "structure_after_r2SCAN": {"cell_angstrom": [10.5, 10.5, 28.0], "elements": "Si O O O O O O Si O Si O O Si O Si Si O O O O O O O Si O Si Si Si O Si O O Si O Si O O O Si Si O O O O O O Si Si O O O O O O Si Si O O O O O Si Si O O O O Si O Si O Si Hf O O Hf O O Hf Hf Hf O O Hf O O Hf O O O O O O Hf Hf O O Hf O O O O O O O O Hf O O Hf O O Hf Hf O O Hf O O O O O O Hf O Hf O O O Hf O O O Hf Hf Hf Hf O O O O O Hf Hf O O O Al Al Ge O O O Al O O O O O O Al Al O Ge Al", "tags": "111010101010111010011001010101100011111010010110000111001101001101000001211112221112221121212212111211121112221221221211222121111212212121212222111111111111111111111", "positions_angstrom": [[8.68, 4.723, 11.333], [2.55, 9.728, 11.503], [2.485, 4.56, 12.013], [4.388, 4.452, 5.975], [6.439, 2.328, 13.89], [7.135, 4.186, 5.908], [2.834, 1.402, 9.696], [8.097, 5.47, 6.284], [9.329, 3.212, 11.307], [2.338, 1.19, 5.72], [6.276, 1.321, 9.708], [5.652, 2.505, 7.353], [5.584, 7.79, 9.664], [7.363, 6.917, 9.383], [2.45, 3.243, 12.93], [0.326, 8.301, 8.345], [10.48, 0.881, 10.777], [5.387, 7.601, 7.953], [7.51, 8.94, 6.886], [7.927, 0.65, 11.503], [3.986, 2.621, 13.094], [2.685, 3.723, 7.688], [7.8, 0.941, 7.477], [1.365, 1.673, 10.49], [9.202, 10.196, 5.331], [6.529, 0.111, 10.762], [0.176, 9.542, 5.662], [5.279, 3.436, 13.896], [9.549, 5.746, 5.583], [2.554, 8.41, 10.538], [9.513, 5.849, 10.442], [5.148, 8.707, 5.691], [6.307, 1.23, 8.124], [0.181, 9.492, 7.276], [2.431, 6.13, 12.549], [8.378, 5.455, 12.72], [9.538, 8.288, 9.294], [5.619, 6.662, 10.959], [7.308, 5.3, 8.966], [5.132, 10.328, 5.947], [5.586, 4.695, 12.903], [1.743, 5.409, 5.747], [5.978, 4.854, 8.189], [1.613, 3.094, 14.256], [0.517, 6.892, 7.554], [4.036, 8.252, 9.968], [5.429, 6.288, 12.535], [0.481, 6.482, 5.98], [0.49, 7.967, 5.195], [2.345, 2.781, 5.262], [3.814, 0.568, 5.402], [6.458, 9.188, 10.026], [1.593, 8.643, 9.266], [1.95, 1.954, 11.993], [2.765, 4.144, 6.117], [6.256, 7.944, 6.622], [7.414, 4.434, 10.309], [8.414, 7.942, 11.679], [8.501, 5.274, 7.859], [5.49, 0.181, 11.989], [6.557, 0.323, 5.284], [7.849, 10.387, 6.215], [9.288, 1.619, 11.616], [1.949, 7.119, 11.357], [1.267, 0.123, 5.09], [0.978, 2.791, 9.366], [5.297, 0.058, 7.573], [2.272, 2.344, 8.433], [1.971, 1.234, 7.303], [5.749, 4.013, 6.799], [7.004, 6.656, 6.004], [8.766, 7.305, 10.284], [10.287, 2.514, 22.283], [10.536, 2.059, 16.91], [2.112, 10.008, 16.959], [1.219, 5.938, 18.445], [7.373, 0.802, 19.089], [3.889, 4.263, 22.71], [2.446, 7.762, 21.188], [5.037, 6.012, 22.276], [10.436, 2.172, 14.927], [6.251, 9.85, 14.622], [7.457, 9.561, 17.306], [10.285, 6.014, 22.291], [6.287, 6.012, 20.691], [6.329, 0.761, 22.657], [1.194, 2.508, 18.526], [0.462, 6.201, 16.406], [9.137, 7.765, 22.718], [4.668, 9.768, 16.961], [9.14, 0.77, 22.718], [2.291, 0.725, 19.074], [9.138, 4.262, 22.713], [5.035, 9.509, 22.281], [0.897, 9.363, 18.528], [1.036, 9.507, 20.706], [6.287, 7.198, 16.714], [7.51, 0.593, 13.897], [8.793, 9.308, 13.818], [1.08, 4.265, 22.656], [10.15, 7.656, 18.465], [7.394, 4.411, 19.134], [9.825, 9.398, 16.658], [3.564, 9.51, 20.894], [8.86, 7.054, 14.914], [0.816, 0.243, 14.695], [5.893, 6.284, 18.581], [8.816, 2.515, 20.894], [1.08, 0.764, 22.656], [7.702, 7.764, 21.184], [5.054, 4.269, 18.025], [3.888, 7.762, 22.708], [10.287, 9.513, 22.293], [8.516, 7.779, 17.283], [8.815, 9.516, 20.907], [3.561, 6.012, 20.892], [5.244, 8.447, 15.537], [1.043, 2.513, 20.7], [2.899, 2.413, 17.19], [4.929, 1.071, 18.528], [1.035, 6.017, 20.704], [3.567, 2.511, 20.899], [6.329, 4.269, 22.656], [6.201, 2.64, 18.664], [3.889, 0.76, 22.712], [5.907, 9.633, 18.606], [2.247, 4.247, 19.072], [2.723, 5.519, 16.796], [8.469, 5.608, 16.99], [7.703, 0.765, 21.19], [4.911, 7.858, 18.965], [8.814, 6.015, 20.903], [6.328, 7.758, 22.652], [8.766, 0.748, 17.497], [7.7, 4.265, 21.184], [3.631, 0.484, 12.544], [5.035, 2.512, 22.288], [1.009, 8.279, 14.865], [6.289, 2.518, 20.706], [7.506, 7.558, 19.016], [1.079, 7.764, 22.666], [6.29, 9.508, 20.699], [2.451, 4.262, 21.183], [2.452, 0.761, 21.185], [3.5, 10.266, 14.27], [4.63, 3.858, 15.298], [10.328, 4.215, 18.477], [8.674, 4.155, 17.958], [3.713, 4.024, 16.817], [10.154, 9.398, 14.875], [9.44, 1.557, 13.197], [3.312, 7.898, 15.461], [7.856, 2.659, 17.448], [3.413, 0.65, 17.612], [2.109, 7.704, 19.003], [1.614, 5.98, 13.904], [10.201, 0.499, 18.838], [8.628, 1.033, 15.458], [9.553, 3.986, 14.98], [3.909, 6.663, 12.937], [2.274, 9.488, 15.263], [8.125, 7.225, 13.257], [6.337, 7.213, 13.54], [9.553, 5.575, 15.539], [1.993, 6.65, 15.474]]}, "run_times": ["melt and quench of 2 cells with the learned potential PET-MAD, 64 runs (165 atoms): 2,256 to 6,742 s each on 4 vCPUs (AMD EPYC, Intel Xeon).", "r²SCAN relaxation, 128 runs (165 atoms): 96 to 715 s each on 16 vCPUs (AMD EPYC, Intel Xeon).", "HSE06 single point, 4 runs (165 atoms): 383 to 537 s each on 16 vCPUs (AMD EPYC)."]}